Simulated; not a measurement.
{"formula": "Ni2Zn3", "space_group": "R-3m", "property": "optical response and colour of a metal", "method": {"name": "r²SCAN", "program": "dft", "known_error": "In our tests on 21 metals, its reflectance near 633 nm missed the measured one by 4 percentage points in the median, but by 19 to 28 in copper, TiN and AuAl₂, and in an earlier test by 38 in VN."}, "notes": ["The spectrum is that of independent particles, without local fields or spin–orbit coupling. The free electrons' damping isn't calculated, but taken as 0.1 eV. The transitions between bands are smeared by 0.1 eV, and their lifetimes, which would smooth peaks and dips, are left out.", "A reflectance is a flat surface's at normal incidence, and the colour is that of its mirror reflection in daylight. They and ε are means over polarisations. The film is free-standing and has that mean ε, and the sunlight is AM1.5G. The sphere is far smaller than the wavelength, and a value for a range is a mean over photon energy. The dip is the lowest clear local minimum from 390 to 750 nm, and its place is only rough.", "The lowest plasmon is taken as the first energy at which ε₁ rises through zero with an ε₂ under 2, or under 5 if that zero is sharp. The strongest peak of energy loss can lie far higher. Over 8 eV ε₁ often grazes zero, so the plasmon can be many eV wide, and another zero could have counted. Its energy hasn't been tested against measurement."], "caution": "The crystal's structure or ground state is in some doubt; see the notes after the results.", "structure": {"cell": {"a": 4.022, "c": 12.877}, "sites": [["Ni", "6c", 0, 0, 0.3994], ["Zn", "3a", 0, 0, 0], ["Zn", "6c", 0, 0, 0.2058]], "relaxed_in": "r²SCAN", "starting_structure": "a calculated one from the Alexandria database"}, "values": {"unscreened_plasma_energy_of_free_electrons_eV": 5.55, "least_unscreened_plasma_energy_over_polarisations_eV": 4.42, "polarisation_of_plasmon_and_onset": "across c", "lowest_plasmon_eV": 13.65, "interband_onset_eV": null, "reflectance_percent": {"450 nm": 40, "550 nm": 51, "633 nm": 57, "650 nm": 58}, "permittivity_at_633_nm": {"ε1": -4.3, "ε2": 14}, "dip_in_reflectance": {"wavelength_nm": 440, "reflectance_percent": 40}, "interband_ε2": {"0.5 eV": 54, "0.75 eV": 44, "1 eV": 36, "1.25 eV": 26, "1.5 eV": 18, "2 eV": 13, "3 eV": 12, "5 eV": 7.0}, "plasmonic_quality_−ε1/ε2_at_633_nm": 0.3, "colour_CIELAB": {"L*": 76, "a*": 3, "b*": 10, "C*": 10}, "sunlight_absorbed_by_an_opaque_piece_percent": 39, "daylight_through_a_10_nm_film_percent": 34, "width_of_hyperbolic_range_eV": 0.0, "absorption_of_a_small_sphere_in_water_um2_per_um3": {"400 to 700 nm": 19, "700 to 1350 nm": 5.2}, "mean_interband_ε2_from_800_to_2500_nm": 36}, "ground_state": {"method": "r²SCAN", "program": "dft", "energy_above_hull_meV_per_atom": 44, "magnetic_order": "none"}, "notes_on_the_results": {"notes": ["The free electrons' plasma energy is 5.55 eV (6.0 across c and 4.4 along c). The plasmon is given for light polarised across c, where the crystal conducts best. That polarisation's ε₁ first rises through zero at 2.64 eV, but with an ε₂ of 10 that is too damped to count as a plasmon. The lowest zero that is sharp, or has little loss, is the plasmon at 13.65 eV.", "Up to 8 eV, the mean ε₂ of the transitions between bands has local peaks of 58 at 0.6 eV and 17 at 3.7 eV. For light polarised across c, the ε₂ of the transitions between bands is already over 1 at 0.3 eV, the lowest energy that is looked at, so no onset is given. A clear window, in which it stays under 1 just above the plasmon, is looked for only where the plasmon lies under 5 eV.", "At 633 nm, by axis, ε is −7.4 + 13i across c and 2.0 + 17i along c. Depending on the polarisation, it reflects 61% across c and 49% along c, a contrast of 12 points.", "The absorption of a small sphere of it in water has no strong, clear peak between 0.5 and 5 eV, but rises to 75 μm² per μm³ by 5 eV. The sphere's plasmon needs ε₁ near −3.5 and a small ε₂.", "From 1.56 eV to 2.63 eV, ε₁ is negative for one polarisation and positive for another. But to count as hyperbolic it has to be larger in size than ε₂ in both, and no such range is 0.05 eV wide. Within that stretch it comes nearest at 2.40 eV, where ε is −1.7 + 10i across c and 2.3 + 13i along c.", "The remaining notes are on the crystal's structure and ground state.", "Another structure of this formula, one from Alexandria in space group P4/mmm, lies 5 meV per atom below the crystal."]}, "run_times": {"this_property": ["r²SCAN single point with independent-particle optics (5 atoms, 11×11×11 k-mesh, 68 bands, k·p interpolation between the k-points): 70 s on 4 vCPUs (AMD EPYC)."]}}